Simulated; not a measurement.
{"formula": "FeAs2O", "space_group": "Pmc2_1", "property": "lattice thermal conductivity", "of": {"temperature_K": 300}, "method": {"name": "harmonic phonons by finite displacements in r²SCAN+rVV10", "program": "Our DFT code for the forces and phonopy 4.13 for the interpolation, with our own scripts for the force constants and sums", "known_error": "In our tests of r²SCAN, 11 of 136 crystals with a measured structure had an imaginary mode, and in 7 crystals whose lowest mode was at 20i to 73i cm⁻¹, VASP's lay within 9 cm⁻¹ of it."}, "notes": ["Wavevectors q are in the reciprocal axes of the conventional cell.", "The remaining notes are on the crystal's structure and ground state.", "Without a U, the gap in r²SCAN+rVV10 of a compound with moments on an open d shell can be several times too narrow.", "r²SCAN+rVV10 can choose the wrong magnetic order, or give one to a crystal that really has none."], "values": {"conductivity_W_per_m_K": null}, "structure": {"cell": {"a": 3.502, "b": 7.397, "c": 5.887}, "sites": [["Fe", "2a", 0, 0.1706, 0], ["As", "2a", 0, 0.1649, 0.4225], ["As", "2b", 0.5, 0.3431, 0.6026], ["O", "2b", 0.5, 0.2324, 0.8877]], "relaxed_in": "r²SCAN+rVV10", "starting_structure": "a calculated one from the Open Quantum Materials Database"}, "ground_state": {"method": "r²SCAN+rVV10", "program": "our DFT code", "energy_above_hull_meV_per_atom": 327, "magnetic_order": "antiferromagnetic"}, "notes_on_the_results": {"notes": ["No conductivity was calculated, since the Boltzmann equation needs every phonon to be real.", "There are imaginary modes at 1 of the 8 wavevectors that were calculated. The lowest calculated mode is 14i cm⁻¹ at q = (0, 1/2, 0). It has 65% of its kinetic energy on As and 27% on Fe, and moves the atoms mostly along a. So the crystal would probably distort at 0 K, unless zero-point motion prevents it. Heat can make such a structure stable, which harmonic phonons can't show."]}, "run_times": {"this_property": ["Our DFT code, r²SCAN+rVV10 single point, 65 runs (spin-polarised): from 30 s (16 atoms, 192 k-points) to 1.7 min (32 atoms, 96 k-points) on 16 vCPUs (AMD EPYC), summing to 83 min.", "Our DFT code, PBEsol+U single point, 4 runs (16 atoms, spin-polarised): from 10 s (16 k-points, light settings) to 17 s (36 k-points) on 4 vCPUs (AMD EPYC), summing to 50 s.", "Our DFT code, PBEsol+U search for the lowest filling of the orbitals, 2 runs (16 atoms, 12 k-points, spin-polarised, light settings): 13 to 39 s each on 4 vCPUs (AMD EPYC).", "Our DFT code, PBEsol+U relaxation, 2 runs (16 atoms, spin-polarised): 14 s (120 k-points, 2 steps) and 28 s (75 k-points, 10 steps) on 16 vCPUs (AMD EPYC).", "Our DFT code, PBEsol+U single point with band energies, 3 runs (16 atoms, 120 k-points, spin-polarised): from 16 s (bands at 15 k-points) to 22 s (bands at 51 k-points) on 16 vCPUs (AMD EPYC), summing to 58 s.", "Our DFT code, PBEsol+U DFPT permittivity and Born charges with their ground state (16 atoms, 80 k-points, 252-point k-mesh for the density and further k-points of its own for the field's response, spin-polarised): 2.5 min on 32 vCPUs (AMD EPYC).", "phonopy, phonon spectrum and thermal properties from given force constants (8 atoms): 2 s on 4 vCPUs (AMD EPYC).", "phonopy, phonon density of states from given force constants (8 atoms): 2 s on 4 vCPUs (AMD EPYC).", "Together these used 24 vCPU-hours."]}}